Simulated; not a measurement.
{"formula": "PmYNb2O8", "space_group": "I-4", "property": "refractive index and optical absorption", "method": {"name": "r²SCAN by independent particles, moved to HSE06's gap, without excitons, local fields, phonons or spin–orbit coupling", "program": "our DFT code", "known_error": "We have no test with 4f electrons held in the core, and in our tests on 54 other crystals with direct gaps over 1.2 eV, it missed the refractive index measured below the gap by 3% on average."}, "notes": ["The 4f electrons of Pm are held in the core, so every transition from or to them is missing, and the real crystal can absorb light below these onsets.", "The onsets share the error of HSE06's gap. In our tests on 35 oxides of early transition metals to which it gave over 4 eV, HSE06's gap was always wider than the measured one, mostly an edge of absorption, by 1.0 eV on average.", "Coordinates of k are in the reciprocal axes of the conventional cell.", "The remaining notes are on the crystal's structure and ground state.", "Pm is calculated as trivalent, with its 4f electrons held in the core, so their moment and levels are left out. Its PAW file is pslibrary's, regenerated with an added f projector that was set by agreement with VASP.", "The gap in r²SCAN is usually too narrow, but the 4f levels that are left out, above all Pr's and Tb's, can really lie inside a wide gap, and make the real one narrower still."], "structure": {"cell": {"a": 5.253, "c": 11.152}, "sites": [["Pm", "2a", 0, 0, 0], ["Y", "2c", 0, 0.5, 0.25], ["Nb", "2b", 0, 0, 0.5], ["Nb", "2d", 0, 0.5, 0.75], ["O", "8g", 0.1682, 0.249, 0.4099], ["O", "8g", 0.177, 0.7477, 0.837]], "relaxed_in": "r²SCAN", "starting_structure": "a calculated one from the Alexandria database"}, "values": {"refractive_index_at_long_wavelengths": 2.07, "electronic_permittivity": 4.31, "refractive_index_at_589_nm": 2.12, "refractive_index_at_589_nm_by_polarisation": {"across c": 2.14, "along c": 2.06}, "birefringence_at_long_wavelengths": 0.076, "birefringence_at_589_nm": 0.083, "abbe_number": 38, "onset_of_direct_absorption_at_1_per_μm_eV": 5.68, "onset_above_band_gap_eV": 0.15, "onset_of_direct_absorption_at_10_per_μm_eV": 5.84, "direct_absorption_at_589_nm_per_μm": 0, "efficiency_of_an_ideal_solar_cell_0.5_μm_thick_by_direct_absorption_percent": 0.0}, "ground_state": {"method": "r²SCAN", "program": "our DFT code", "energy_above_hull_meV_per_atom": 6, "magnetic_order_without_4f_moments": "none"}, "notes_on_the_results": {"notes": ["Every transition is moved up by 1.11 eV, which makes the least direct gap 5.63 eV, as in HSE06. The band gap in HSE06 is 5.53 eV, and without phonons nothing is absorbed between the two.", "The transition across r²SCAN's least direct gap, at the zone-boundary point k = (0, 0, 1), is weak: its Kane energy 2|p|²/m is 0.31 eV, as a mean over polarisations (0.46 across c and 0.00 along c). That is summed over the 2 transitions within about 0.03 eV of the lowest. The first transition at that point whose mean Kane energy is 1 eV or more lies 0.54 eV higher.", "Some polarisation reaches 1 per μm at 5.66 eV, and at 5.79 eV all of them do, a spread of 0.14 eV. By axis, it is first reached at 5.66 eV across c and 5.79 eV along c.", "Up to 13 eV, the mean ε₂, smoothed by 0.1 eV, has peaks of 5.7 at 6.7 eV and 7.3 at 9.9 eV."]}, "run_times": {"this_property": ["Our DFT code, HSE06 single point with band energies (12 atoms, 32 k-points, bands at 5 k-points): 60 s on 16 vCPUs (Intel Xeon).", "Our DFT code, r²SCAN single point with independent-particle optics (12 atoms, 128 k-points, 103 bands, k·p interpolation between the k-points): 85 s on 4 vCPUs (Intel Xeon).", "Our DFT code, r²SCAN single point with independent-particle optics (12 atoms, 128 k-points, 1 k-point for the optics, 43 empty bands): 30 s on 4 vCPUs (Intel Xeon).", "Together these used 24 vCPU-minutes."]}}